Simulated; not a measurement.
{"material": "amorphous Si oxynitride with 67% N", "nominal_atomic_percent": {"N": 40.18, "O": 19.79, "Si": 40.03}, "how_its_cells_were_made": "The learned potential PET-MAD-S 1.6 cooled 6 melts of about 100 atoms (starting temperature 3700 to 4400 K) at 82 to 96 K/ps, with its pressure corrected to DFT's, to 45% of their starting temperature, and then to 300 K in a few ps. VASP, in r²SCAN+rVV10 without spin, then relaxed each glass's atoms and volume at 0 K. Springs kept the hot anions from pairing. So fast a quench leaves more disorder than a real glass has, and the composition may really crystallise or unmix.", "cell": "Number 4 of 6. One cell's values scatter about the glass's.", "atoms_in_the_cell": {"N": 40, "O": 20, "Si": 40}, "structure": {"method": "A learned potential's quench, last relaxed in r²SCAN+rVV10 by our DFT code.", "cubic_cell_side_angstrom": 10.522, "positions_angstrom": {"N": [[4.45, 0.99, 5.62], [0.13, 4.71, 8.66], [1.15, 7.73, 10.29], [8.09, 8.93, 10.45], [2.89, 5.66, 9.69], [3.32, 5.37, 4.06], [0.72, 9.91, 1.38], [6.77, 10.31, 6.51], [5.65, 10.06, 9.56], [3.95, 4.16, 1.38], [2.85, 7.84, 5.09], [6.97, 3.05, 1.86], [2.03, 2.21, 2.17], [9.64, 7.82, 2.15], [1.4, 7.24, 2.79], [0.59, 3.86, 3.94], [1.31, 1.62, 10.12], [0.06, 7.73, 5.34], [2.68, 0.74, 7.89], [1.64, 7.59, 7.8], [7.33, 1.35, 0.25], [6.72, 8.19, 2.29], [9.93, 1.89, 1.58], [5.49, 6.27, 0.5], [5.27, 6.66, 5.78], [5.4, 3.6, 5.1], [8.1, 3.77, 4.03], [4.36, 9.11, 7.05], [0.13, 1.93, 7.62], [2.53, 2.83, 4.96], [9.41, 7.81, 8.14], [8.31, 0.53, 8.51], [5.99, 5.51, 3.31], [4.54, 1.81, 0.47], [5.25, 9.28, 4.43], [8.15, 6.05, 9.71], [6.54, 7.69, 8.25], [0.38, 9.97, 9.02], [7.73, 2.49, 6.35], [4.27, 7.55, 2.63]], "O": [[7.71, 5.53, 1.6], [6.2, 2.3, 8.17], [8.53, 3.69, 8.35], [6.68, 1.27, 4.2], [8.71, 10.19, 2.43], [4.86, 10.12, 1.75], [1.12, 4.09, 0.45], [6.81, 5.12, 7.2], [4.38, 2.09, 3.17], [7.95, 7.44, 6.0], [6.31, 3.98, 10.05], [9.72, 9.88, 6.56], [9.0, 3.74, 0.25], [3.99, 7.96, 9.37], [2.98, 10.09, 10.47], [2.34, 3.4, 8.5], [9.73, 4.31, 6.13], [9.48, 5.88, 3.91], [1.59, 5.55, 5.97], [0.38, 0.93, 3.8]], "Si": [[1.38, 10.47, 10.38], [2.02, 4.49, 4.79], [2.93, 7.01, 3.54], [5.93, 0.15, 5.16], [9.9, 0.33, 7.9], [7.01, 2.74, 4.85], [4.46, 8.21, 5.57], [7.06, 3.56, 7.52], [3.76, 0.18, 6.9], [7.2, 4.47, 2.75], [6.07, 2.54, 0.45], [4.09, 5.3, 0.31], [7.39, 10.46, 9.83], [1.71, 1.9, 8.46], [8.41, 2.41, 1.07], [9.19, 4.73, 9.53], [8.25, 8.74, 1.71], [10.2, 0.38, 2.38], [6.91, 5.39, 0.16], [10.35, 7.2, 3.64], [10.02, 3.52, 7.49], [3.67, 2.59, 1.8], [1.34, 2.3, 3.75], [9.33, 8.26, 6.44], [4.16, 2.41, 4.75], [1.57, 7.22, 6.1], [0.9, 2.55, 0.93], [2.54, 7.28, 9.26], [0.69, 8.16, 1.44], [7.2, 1.12, 7.33], [0.38, 8.29, 8.81], [6.67, 6.73, 6.78], [4.97, 5.26, 4.65], [1.63, 4.49, 9.47], [5.25, 8.98, 2.78], [9.61, 4.4, 4.51], [8.03, 7.69, 9.18], [5.76, 6.75, 2.17], [5.18, 8.73, 8.54], [4.48, 0.1, 0.24]]}}, "density": {"method": "The volume that VASP's r²SCAN+rVV10 gave after the learned potential's quench.", "known_error": "It was 4% from the measured density (root mean square) in 45 oxide glasses and dense films.", "g_per_cm3": 2.86}, "thermal_conductivity": {"method": "Calculated by the harmonic theory of Allen and Feldman, in r²SCAN+rVV10 without spin, by our plane-wave PAW DFT code. That relaxed the cell's atoms again at its volume, to 0.003 eV/Å, and found its force constants by perturbation theory, at 500 eV and Γ. They were interpolated to 4×4×4 wavevectors, with the long-ranged forces of the Born charges. A mode's diffusivity sums its couplings to the others by the heat flux, and we gave that sum's delta function a Gaussian's standard deviation of 1.8 meV, which is four spacings of the lower half of the modes. The modes have Bose–Einstein statistics, and the structure is frozen at every temperature. Anharmonicity, the long free paths of sound waves, any electrons' heat and a film's interfaces are left out.", "known_error": "It usually reads low, and it failed its check on films. For about 55 bulk oxide glasses at room temperature, it gave a median 0.8 of the measured value, and 0.65 to 1.1 for eight in ten. About a quarter of those were measured as diffusivities, which we multiplied by our own heat capacities. For 19 oxide and nitride films the median was 0.8 too, but that range was 0.5 to 1.6, and it predicted the changes between one laboratory's films no better than assuming none. In–Zn and In–Ga–Zn oxides read 0.45 to 0.75, and no oxide of Hf or Zr could be checked. Other temperatures are nearly unchecked, and the cold values can be much lower still, as Si₃N₄'s was at 100 K.", "cautions": ["Some of these results are doubtful; see the notes after them."], "at_300_k_w_per_m_k": 1.26, "along_x_y_and_z_at_300_k_w_per_m_k": [1.32, 1.31, 1.15], "by_temperature_w_per_m_k": {"100 K": 0.456, "150 K": 0.74, "200 K": 0.962, "250 K": 1.13, "300 K": 1.26, "400 K": 1.44, "500 K": 1.55, "600 K": 1.62}, "notes_on_the_results": {"cautions": ["In this cell, halving or doubling the Gaussian changes the value at 100 K by 14%."]}}, "dielectric_response": {"method": "Perturbation theory in r²SCAN+rVV10 by our DFT code, on a shifted 2×2×2 mesh, with the ions' part from the harmonic modes at Γ. One soft mode can dominate that part in a cell.", "known_error": "These weren't themselves checked against measurements. In 356 oxide cells both constants were a median 2% above those of a method in VASP, whose static constant erred by about 25% against measured oxides. That one was 1.6 to 1.8 times too high for five of nine films with much La or Zr, and only 0.4 to 0.6 of the four highest measured constants, those of Nb₂O₅, SrTa₂O₆, LaLuO₃ and a bismuth borate.", "electronic_dielectric_constant": 3.42, "static_dielectric_constant": 6.8, "mean_born_charges_e": {"N": -2.28, "O": -1.92, "Si": 3.24}}, "run_times": ["r²SCAN+rVV10 relaxation, perturbation theory with a field and Allen–Feldman sums in our DFT code (100 atoms): 253 s on 16 vCPUs (AMD EPYC)."]}